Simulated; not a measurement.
{"formula": "BaH6F8", "space_group": "P-62c", "property": "effective masses", "method": {"name": "r²SCAN without spin–orbit coupling or phonons, as the bare bands' conductivity masses, averaged over each edge's carriers at 300 K", "program": "The DFT code and BoltzTraP2 26.3.1", "known_error": "We have no test on bands as narrow as its holes', whose masses depend strongly on the functional, and whose real carriers often hop as small polarons, while in our tests the electrons' masses of 12 semiconductors were 8% off HSE06's."}, "notes": ["A carrier's mass is the harmonic mean over directions.", "The distance to the next band is the least at one k-point, among the states within 0.1 eV of the edge.", "A density-of-states mass gives the effective density of states at 300 K, and can lie under the conductivity mass where a band isn't parabolic.", "Values are capped at 50 mₑ. A heavier mass is only rough, and the interpolation's noise can make it far too light.", "The remaining notes are on the crystal's structure and ground state.", "The gap of a halide in r²SCAN is typically 25 to 35% too narrow, by our tests."], "values": {"electron_mass_mₑ": 0.59, "electron_density_of_states_mass_mₑ": 0.59, "effective_density_of_conduction_states_at_300_K_per_cm3": 1.1e+19, "conduction_bottom_at": "Γ", "distance_to_the_next_conduction_band_eV": 0.72, "hole_mass_mₑ": 32, "hole_masses_by_direction_mₑ": {"in the ab plane": "over 50", "along c": 15}, "hole_density_of_states_mass_mₑ": 21, "effective_density_of_valence_states_at_300_K_per_cm3": 2.4e+21, "valence_top_at": "K", "distance_to_the_next_valence_band_eV": 0.0}, "structure": {"cell": {"a": 7.787, "c": 12.437}, "sites": [["Ba", "4f", "1/3", "2/3", 0.0621], ["H", "6g", 0.1729, 0, 0], ["H", "6h", 0.0321, 0.3202, 0.25], ["H", "12i", 0.1077, 0.7258, 0.6642], ["F", "2a", 0, 0, 0], ["F", "6g", 0.3008, 0, 0], ["F", "6h", 0.169, 0.438, 0.25], ["F", "6h", 0.3125, 0.1517, 0.25], ["F", "12i", 0.0669, 0.6285, 0.6039]], "relaxed_in": "r²SCAN", "starting_structure": "a calculated one from the Materials Project"}, "ground_state": {"method": "r²SCAN", "program": "dft", "energy_above_hull_meV_per_atom": 0, "magnetic_order": "none"}, "notes_on_the_results": {"notes": ["Holes, whose edge lies at K: 76 mₑ in the ab plane and 14.9 along c, with a harmonic mean of 32.1. Their density-of-states mass, with all bands and valleys, is 21.0 mₑ. At the edge's own wavevector, the next band lies 0.06 eV lower. Among the states within 0.1 eV of the edge, that vertical distance falls to zero."]}, "run_times": {"this_property": ["r²SCAN single point with band energies, 6 runs (60 atoms, 18 k-points): from 12 s (bands at 3 k-points) to 2.8 min (bands at 320 k-points) on 16 vCPUs (AMD EPYC), summing to 7.5 min.", "BoltzTraP2, band interpolation and Boltzmann transport (60 atoms, 28 bands, 96 irreducible k-points): 17 s on 4 vCPUs (AMD EPYC).", "Together these used 2.0 vCPU-hours."]}}